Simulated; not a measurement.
{"material": "amorphous SiO₂/largely crystalline HfO₂ with an oxide layer of 50% Ca and 50% Pr", "family": "dipole layers between amorphous silica and largely crystalline hafnia", "design": {"dopant": "Pr", "codopant": "Ca", "share": 50}, "added_cations_1e14_per_cm2": {"Ca": 3.63, "Pr": 3.63}, "method": "Learned potentials made this structure. NEP89 quenched the two films, and PET-MAD relaxed them, and then, with every mass set to 25 u, melted the middle of the stack at 5000 K, held it at 3200 K for 4.5 ps, cooled it to 1400 K in 9 ps and then to 100 K, and relaxed it. r²SCAN in our DFT code at 500 eV (PAW, Γ point, dipole correction) then relaxed it for up to 12 steps, towards 0.12 eV/Å. Atoms tagged 0 stayed where the potentials put them, and those tagged 2 moved as one body. The undoped stacks' and crystalline oxides' values were calculated beforehand in our DFT code, with the same PAW files. A threshold shift is the vacuum step of a blank, which is the same stack with a layer of HfO₂, less this stack's. The learned potential is poor for open 4f shells, so it melted La in place of Pr, and only the DFT relaxation tells the two apart. There Pr is trivalent, with its 4f electrons held in the core, so their levels are left out of the gap.", "check_against_measurements": "This method missed its check: for six elements, differences between mean shifts were 0.32 V off, where 0.25 was allowed and predicting no change gives 0.44. That supports a large change's direction, and not its size. The other quantities are unchecked. No measured shift was compared for Ca. No measured shift was compared for Pr.", "limits": "There is no silicon channel, gate metal or fixed charge, and the layer was put at the interface by hand. The potentials have no explicit long-range electrostatics. PET-MAD's energies favour large dipoles more than r²SCAN's do, so it probably exaggerates differences between layers. The slab's free faces can set its gap. The melt's height is fixed by an assumed volume for each oxide, which the added thickness mostly repeats.", "note": "This is one small glass. Its step scatters from glass to glass by 0.6 to 1.2 V, depending on the layer, so only the mean of many is a prediction. A state's shares are as our DFT code divides it among the atoms, and another division would give other shares.", "caution": "Some of these results are doubtful; see the notes after them.", "zero_of_the_shifts": "The blank only adds HfO₂ to HfO₂, which should shift nothing, yet its vacuum step lies 0.26 ± 0.05 V from that of the stack with no layer, for an unknown cause. So the zero of these shifts is unsure by about that much, and those from the blank were mostly more negative than the measured ones.", "threshold_shift_of_all_cells_V": {"mean": -0.807, "standard_error": 0.086, "cells": 125, "mean_from_the_stack_with_no_layer": -0.549}, "r2SCAN": {"vacuum_step_hafnia_less_silica_eV": -1.014, "slab_gap_eV": 4.375, "highest_filled_state_shares": {"O": 0.94, "Si": 0.01, "Hf": 0.01, "Ca": 0.01, "Pr": 0.02}, "lowest_empty_state_shares": {"O": 0.39, "Si": 0.0, "Hf": 0.61, "Ca": 0.0, "Pr": 0.0}, "threshold_shift_V": -0.355, "largest_force_left_eV_per_angstrom": 0.512, "dopants": {"Ca": {"effective_coordination_number": 4.62, "oxygen_bond_angstrom": 2.312, "share_of_its_oxygens_on_Si": 0.63, "share_of_its_oxygens_on_Hf": 0.32}, "Pr": {"effective_coordination_number": 5.37, "oxygen_bond_angstrom": 2.426, "share_of_its_oxygens_on_Si": 0.53, "share_of_its_oxygens_on_Hf": 0.47}}, "Si_O_Si_bridges": 41, "oxygens_on_one_Si": 13, "O_O_bonds": 0}, "structure_from_the_learned_potentials": {"cell_angstrom": [10.5, 10.5, 29.0], "elements": "O O Si O O O O Si Si O O Si O O O Si O O Si Si Si O O Si O O O Si O O Si Si O O O O O Si Si O O O Si Si O O Si O O Si O O O O O O O O O Si O Si Si O O O O Si Si O O Si Hf O O O Hf Hf O O O Hf O Hf O Hf Hf O O Hf Hf O O O O Hf O O O O Hf Hf O Hf Hf O O O O O O O O O Hf Hf Hf Hf O O O O O Hf O O Hf O O O O Hf O O O Hf Hf O O O Hf O O O O O Ca Ca O O Pr O O Ca Ca O Pr O O O Pr Pr", "tags": "100010111010110001101101111100110011101101010001000101011110010100001000112212121111212222222122211212122112112211121222122111111112122211221221111111111111111111", "positions_angstrom": [[9.82, 2.794, 10.684], [0.514, 7.755, 8.075], [7.578, 5.099, 6.114], [5.448, 2.96, 7.468], [2.831, 2.227, 13.571], [6.96, 9.418, 5.896], [8.468, 7.473, 11.553], [9.429, 6.172, 11.47], [2.582, 0.543, 9.576], [1.35, 4.02, 5.529], [2.459, 10.028, 13.98], [0.034, 3.964, 6.514], [1.188, 1.341, 9.678], [4.404, 8.422, 14.828], [3.249, 5.728, 5.76], [6.077, 6.374, 8.367], [7.47, 6.648, 5.54], [10.05, 6.147, 9.98], [10.128, 1.295, 10.131], [3.808, 7.034, 6.524], [9.238, 3.268, 12.163], [8.671, 4.79, 11.849], [5.039, 7.69, 5.695], [8.628, 0.526, 12.652], [0.066, 6.388, 12.668], [9.688, 0.323, 11.39], [5.188, 9.433, 9.908], [5.612, 6.233, 11.306], [6.71, 7.757, 7.8], [0.316, 5.029, 7.705], [5.775, 0.33, 9.608], [2.784, 1.022, 14.664], [4.504, 6.445, 7.898], [2.979, 3.756, 7.601], [8.972, 0.278, 14.2], [3.147, 0.434, 11.052], [2.332, 7.254, 13.769], [4.164, 3.02, 8.425], [1.619, 6.824, 12.33], [7.424, 9.87, 12.376], [4.05, 3.232, 5.277], [2.062, 5.89, 9.229], [5.555, 2.891, 5.862], [7.412, 8.233, 12.504], [9.461, 0.794, 8.708], [3.743, 1.508, 8.833], [9.966, 0.881, 7.178], [5.895, 1.566, 10.551], [0.534, 10.145, 6.866], [2.902, 4.169, 6.009], [2.411, 9.718, 8.605], [6.43, 6.083, 9.918], [6.595, 4.036, 5.349], [5.593, 5.131, 12.441], [0.008, 2.388, 6.901], [10.255, 3.345, 13.408], [5.915, 7.701, 12.039], [2.266, 5.291, 11.831], [4.124, 6.534, 10.698], [0.559, 6.25, 8.716], [9.084, 4.483, 5.948], [2.791, 8.589, 14.716], [1.488, 8.949, 7.519], [3.904, 3.954, 9.902], [8.576, 0.774, 6.368], [6.12, 1.372, 5.686], [6.996, 5.216, 7.649], [7.029, 0.372, 6.622], [3.052, 5.366, 10.354], [2.605, 8.134, 6.633], [6.599, 0.377, 8.247], [6.583, 7.89, 6.176], [1.764, 1.787, 18.326], [0.71, 7.536, 18.579], [6.582, 5.392, 23.715], [1.663, 0.144, 21.909], [4.32, 3.672, 19.568], [2.774, 8.891, 22.191], [5.642, 3.695, 17.92], [9.44, 3.643, 21.711], [8.11, 2.093, 12.501], [1.828, 5.554, 18.093], [8.542, 0.479, 17.96], [9.662, 3.492, 19.468], [4.14, 1.894, 23.68], [2.111, 8.92, 18.053], [0.188, 0.141, 23.296], [4.193, 0.145, 21.715], [9.388, 1.894, 23.671], [2.777, 1.894, 22.2], [8.024, 5.392, 22.187], [9.387, 5.397, 23.667], [6.584, 8.887, 23.716], [3.036, 1.904, 20.026], [1.331, 1.892, 23.723], [5.439, 0.138, 23.3], [4.19, 3.641, 21.716], [5.929, 7.191, 18.111], [0.679, 10.378, 18.345], [6.909, 3.64, 21.908], [4.484, 7.117, 19.61], [5.437, 7.139, 23.294], [1.805, 7.942, 11.266], [5.438, 3.64, 23.301], [8.026, 1.891, 22.193], [0.322, 5.173, 19.433], [3.039, 5.405, 20.034], [1.66, 3.642, 21.91], [5.539, 1.905, 19.688], [7.624, 8.805, 16.461], [9.438, 7.141, 21.704], [6.91, 0.14, 21.906], [0.9, 5.485, 16.371], [8.299, 5.337, 20.044], [7.0, 1.907, 18.202], [0.185, 3.642, 23.299], [7.105, 8.82, 18.395], [2.774, 5.394, 22.194], [1.33, 5.394, 23.717], [9.442, 0.146, 21.708], [8.483, 6.938, 18.074], [4.188, 7.139, 21.709], [6.583, 1.888, 23.72], [4.514, 0.129, 19.587], [8.289, 1.883, 20.051], [0.404, 1.887, 19.955], [9.644, 0.304, 19.605], [5.624, 8.892, 19.93], [1.943, 8.613, 16.078], [3.038, 8.889, 19.978], [3.213, 0.21, 18.023], [0.185, 7.141, 23.291], [8.618, 8.888, 19.914], [1.657, 7.142, 21.899], [4.14, 8.89, 23.666], [8.024, 8.891, 22.185], [6.968, 5.328, 18.234], [5.956, 10.485, 17.991], [6.908, 7.141, 21.898], [1.332, 8.889, 23.716], [9.667, 6.892, 19.653], [9.389, 8.892, 23.661], [4.138, 5.394, 23.671], [6.884, 1.83, 16.178], [0.143, 2.833, 17.703], [3.219, 7.069, 17.986], [9.693, 1.469, 16.016], [3.789, 8.892, 11.509], [3.849, 4.694, 15.084], [8.189, 3.632, 18.092], [1.651, 4.134, 14.563], [1.741, 1.572, 15.843], [4.313, 0.902, 15.228], [4.766, 2.944, 16.042], [4.251, 2.369, 11.785], [2.856, 3.644, 18.026], [6.392, 10.287, 15.256], [7.154, 5.657, 16.141], [5.562, 5.352, 19.791], [7.525, 7.743, 14.027], [8.934, 7.037, 15.789], [5.383, 6.236, 14.643]]}, "structure_after_r2SCAN": {"cell_angstrom": [10.5, 10.5, 29.0], "elements": "O O Si O O O O Si Si O O Si O O O Si O O Si Si Si O O Si O O O Si O O Si Si O O O O O Si Si O O O Si Si O O Si O O Si O O O O O O O O O Si O Si Si O O O O Si Si O O Si Hf O O O Hf Hf O O O Hf O Hf O Hf Hf O O Hf Hf O O O O Hf O O O O Hf Hf O Hf Hf O O O O O O O O O Hf Hf Hf Hf O O O O O Hf O O Hf O O O O Hf O O O Hf Hf O O O Hf O O O O O Ca Ca O O Pr O O Ca Ca O Pr O O O Pr Pr", "tags": "100010111010110001101101111100110011101101010001000101011110010100001000112212121111212222222122211212122112112211121222122111111112122211221221111111111111111111", "positions_angstrom": [[9.915, 2.671, 10.808], [0.514, 7.755, 8.075], [7.578, 5.099, 6.114], [5.448, 2.96, 7.468], [2.978, 1.9, 13.278], [6.96, 9.418, 5.896], [8.484, 7.251, 11.386], [9.505, 5.996, 11.486], [2.63, 0.527, 9.562], [1.35, 4.02, 5.529], [2.949, 9.694, 13.668], [0.034, 3.964, 6.514], [1.228, 1.3, 9.687], [4.658, 8.139, 14.895], [3.249, 5.728, 5.76], [6.077, 6.374, 8.367], [7.47, 6.648, 5.54], [10.124, 5.954, 10.003], [10.178, 1.22, 10.122], [3.808, 7.034, 6.524], [9.332, 3.069, 12.297], [8.801, 4.62, 12.005], [5.039, 7.69, 5.695], [8.683, 0.28, 12.527], [0.111, 6.312, 12.713], [9.71, 0.141, 11.259], [5.338, 9.205, 9.886], [5.58, 6.08, 11.28], [6.71, 7.757, 7.8], [0.316, 5.029, 7.705], [5.922, 0.113, 9.654], [3.313, 0.696, 14.284], [4.504, 6.445, 7.898], [2.979, 3.756, 7.601], [9.12, -0.101, 14.004], [3.27, 0.319, 10.979], [2.727, 7.014, 13.463], [4.164, 3.02, 8.425], [1.677, 6.641, 12.234], [7.468, 9.625, 12.272], [4.05, 3.232, 5.277], [2.108, 5.902, 9.118], [5.555, 2.891, 5.862], [7.443, 7.984, 12.363], [9.461, 0.794, 8.708], [3.743, 1.508, 8.833], [9.966, 0.881, 7.178], [6.084, 1.301, 10.645], [0.534, 10.145, 6.866], [2.902, 4.169, 6.009], [2.411, 9.718, 8.605], [6.398, 5.994, 9.896], [6.595, 4.036, 5.349], [5.636, 4.931, 12.363], [0.008, 2.388, 6.901], [10.269, 3.057, 13.617], [5.899, 7.533, 12.011], [2.164, 5.115, 11.655], [4.091, 6.415, 10.713], [0.559, 6.25, 8.716], [9.084, 4.483, 5.948], [3.084, 8.281, 14.504], [1.488, 8.949, 7.519], [3.96, 3.929, 9.855], [8.576, 0.774, 6.368], [6.12, 1.372, 5.686], [6.996, 5.216, 7.649], [7.029, 0.372, 6.622], [3.023, 5.285, 10.26], [2.605, 8.134, 6.633], [6.599, 0.377, 8.247], [6.583, 7.89, 6.176], [2.165, 1.213, 17.762], [1.125, 6.978, 18.325], [6.973, 4.773, 23.225], [2.054, -0.475, 21.419], [4.661, 3.043, 19.065], [3.165, 8.272, 21.701], [6.004, 3.017, 17.457], [9.831, 3.024, 21.221], [8.188, 1.877, 12.543], [2.151, 5.037, 17.752], [9.052, 0.12, 17.457], [10.043, 2.917, 18.962], [4.531, 1.275, 23.19], [2.47, 8.352, 17.647], [0.578, -0.478, 22.807], [4.584, -0.474, 21.225], [9.779, 1.275, 23.181], [3.168, 1.275, 21.71], [8.415, 4.772, 21.698], [9.778, 4.778, 23.177], [6.974, 8.268, 23.226], [3.401, 1.29, 19.499], [1.722, 1.273, 23.234], [5.83, -0.481, 22.81], [4.581, 3.022, 21.226], [6.249, 6.534, 17.522], [1.119, 9.802, 17.978], [7.3, 3.02, 21.419], [4.843, 6.501, 19.116], [5.828, 6.52, 22.804], [1.709, 7.786, 11.176], [5.829, 3.021, 22.811], [8.417, 1.272, 21.703], [0.679, 4.59, 19.078], [3.416, 4.852, 19.568], [2.051, 3.023, 21.42], [5.894, 1.28, 19.277], [8.231, 8.261, 16.133], [9.828, 6.522, 21.214], [7.301, -0.479, 21.416], [1.074, 5.186, 16.087], [8.646, 4.689, 19.561], [7.359, 1.299, 17.837], [0.576, 3.023, 22.809], [7.493, 8.08, 17.937], [3.165, 4.775, 21.704], [1.721, 4.775, 23.228], [9.833, -0.473, 21.219], [8.826, 6.244, 17.604], [4.579, 6.52, 21.22], [6.974, 1.269, 23.23], [4.915, -0.508, 19.117], [8.642, 1.315, 19.594], [0.748, 1.345, 19.371], [10.026, -0.274, 19.09], [6.006, 8.227, 19.439], [2.028, 8.216, 15.698], [3.448, 8.277, 19.53], [3.663, -0.449, 17.545], [0.576, 6.522, 22.801], [8.99, 8.276, 19.406], [2.048, 6.523, 21.409], [4.531, 8.271, 23.176], [8.415, 8.272, 21.696], [7.326, 4.674, 17.768], [6.452, 9.868, 17.552], [7.299, 6.522, 21.408], [1.723, 8.27, 23.226], [10.016, 6.282, 19.194], [9.78, 8.273, 23.171], [4.529, 4.775, 23.181], [7.378, 1.325, 15.776], [0.646, 2.456, 17.11], [3.572, 6.504, 17.486], [9.547, 1.573, 15.543], [3.723, 8.739, 11.38], [4.099, 4.274, 14.865], [8.598, 3.02, 17.544], [1.944, 3.412, 14.771], [2.43, 1.09, 15.624], [4.903, 0.734, 14.537], [5.805, 2.772, 15.184], [4.437, 2.291, 11.678], [3.163, 3.158, 17.612], [6.773, 9.736, 15.043], [7.383, 4.9, 15.646], [5.921, 4.735, 19.283], [7.639, 7.408, 13.84], [9.288, 6.349, 15.308], [5.52, 5.985, 14.606]]}, "notes_on_the_results": {"known_limit": "Where our DFT code holds a lanthanide's 4f shell in the core, it uses pslibrary's PAW files with an added f projector. That projector was set by agreement with VASP, so a repeat in VASP isn't wholly independent. "}, "run_times": ["melt and quench of 2 cells with the learned potential PET-MAD, 64 runs (162 atoms): 2,072 to 5,404 s each on 4 vCPUs (AMD EPYC, Intel Xeon).", "r²SCAN relaxation in our DFT code, 126 runs (162 atoms): 146 to 1,388 s each on 16 vCPUs (AMD EPYC, Intel Xeon).", "HSE06 single point in our DFT code, 4 runs (162 atoms): 453 to 1,267 s each on 16 vCPUs (AMD EPYC, Intel Xeon)."]}